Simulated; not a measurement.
{"formula": "CuHgF4", "space_group": "I4/mcm", "property": "orbital make-up of the electronic states", "method": {"name": "r²SCAN+U (U = 3 eV on Cu), with Löwdin's projections of the states", "program": "our DFT code", "known_error": "In our tests on eleven compounds of Cr to Ni, VASP's U, which acts on other orbitals than our DFT code's, gave the d states 1 to 9 points more of the valence edge, in one made the lowest empty state another band's, and moved the d states' centre up by up to 0.4 eV and the anion's p down by up to 0.6 in the five where those were compared, while another choice of orbitals often changes a share by 10 to 60% of itself."}, "notes": ["Our DFT code projects the states on free atoms' orbitals, made orthogonal by Löwdin's method, and our own script averages over energy, so counts and shares are approximate.", "A shell's centre is the mean energy of the middle 80% of its filled states, over all its element's atoms, and its marks are the means around their 10% and 90% points. Its count includes its share of the bonds, so a formally empty shell has one too.", "What a shell has below the lowest energy that is counted, as in the 2s bands of N, O and F, is left out, so its count can be short.", "Energies are from the valence-band top, and states are counted down to −12 eV, or −17 for Hg 5d. A shell may have gaps between its marks, so its centre is a mean and needn't be a level. Weight in a distant band can pull a mark far out, and the centre too.", "The U lowers the filled states of the shell that it acts on and raises the empty ones, so these figures depend on its size.", "The shares of the highest filled and the lowest empty state are means over any states that are degenerate with them. Those within 0.3 eV can differ, since a flatter band nearby can outweigh that state.", "These states are calculated without spin–orbit coupling, which would split Hg 5d.", "The remaining notes are on the crystal's structure and ground state.", "In our tests on five chlorides and bromides, the gap in r²SCAN with a U was up to 1.5 eV too narrow. We have tested no fluoride, whose gap may be several eV too narrow.", "With spin–orbit coupling a gap in r²SCAN+U is usually too narrow, so it needn't be nearer the real one than the gap without.", "r²SCAN+U can choose the wrong magnetic order, or give one to a crystal that really has none."], "caution": "Some of these results are doubtful; see the notes after them.", "values": {"filled_shells": {"Cu 3d": {"electrons_per_atom": 9.1, "centre_eV": -2.45, "lower_mark_eV": -4.9, "upper_mark_eV": -0.6}, "Hg 5d": {"electrons_per_atom": 9.9, "centre_eV": -3.42, "lower_mark_eV": -4.9, "upper_mark_eV": -1.0}, "F 2p": {"electrons_per_atom": 5.7, "centre_eV": -2.55, "lower_mark_eV": -4.9, "upper_mark_eV": -0.6}}, "shares_within_0.3_eV_of_the_valence_band_top_percent": {"F 2p": 64, "Cu 3d": 21, "Hg 5d": 14, "the rest": 1}, "shares_within_0.3_eV_of_the_conduction_band_bottom_percent": {"F 2p": 7, "Cu 3d": 1, "the rest": 92}, "shares_of_the_highest_filled_state_percent": {"F 2p": 66, "Cu 3d": 21, "Hg 5d": 12, "the rest": 1}, "shares_of_the_lowest_empty_state_percent": {"F 2p": 4, "Cu 3d": 1, "the rest": 95}}, "structure": {"cell": {"a": 5.432, "c": 10.458}, "sites": [["Cu", "4d", 0, 0.5, 0], ["Hg", "4a", 0, 0, 0.25], ["F", "16l", 0.1795, 0.6795, 0.1249]], "relaxed_in": "r²SCAN+U (U = 3 eV on Cu)", "starting_structure": "a calculated one, made by putting other elements into a structure from the Materials Project or the Crystallography Open Database and relaxing it with the learned potential PET-OMat"}, "ground_state": {"method": "r²SCAN+U", "program": "our DFT code", "energy_above_hull_meV_per_atom": 0, "magnetic_order": "antiferromagnetic"}, "notes_on_the_results": {"notes": ["The rest of the states lies in shells that aren't named, such as most elements' outer s, or in no orbital, as between the atoms. At the conduction-band bottom it is so large that the named shells are a poor description. Most metals' empty p shells aren't projected on, so their neighbours' counts and shares take in part of that weight.", "The remaining notes are on the crystal's structure and ground state.", "The electrons with a U may settle in several states, and this is the lowest that a search found in this cell.", "The ground state's band edges weren't searched for again with spin–orbit coupling, so its gap with that may be too wide."]}, "run_times": {"this_property": ["Our DFT code, r²SCAN+U single point with density of states (24 atoms, 75 k-points, 600-point k-mesh for the density of states, spin-polarised): 42 s on 16 vCPUs (Intel Xeon)."]}}